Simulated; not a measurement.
{"formula": "MoF3", "space_group": "R-3c", "property": "band gap and magnetic moments under pressure", "method": {"name": "r²SCAN+U (U = 2.7 eV on Mo), from cells of slightly less and more volume with the shape and atoms relaxed, at 0 K", "program": "dft", "known_error": "In our tests of r²SCAN on nine mostly stiff crystals without moments, the gap's dE/d ln V was on average 1.0 eV from the measured one and its dE/dP 7 meV per GPa, though a soft crystal's error per GPa can be many times that, and those tests say nothing of a magnet's slopes."}, "notes": ["The remaining notes are on the crystal's structure and ground state.", "The gap in r²SCAN+U may be too narrow, but a U on Mo or W can also open a gap in a crystal that is really a metal.", "r²SCAN+U can choose the wrong magnetic order, or give one to a crystal that really has none."], "caution": "Some of these results are doubtful; see the notes after them.", "structure": {"cell": {"a": 5.187, "c": 14.612}, "sites": [["Mo", "6b", 0, 0, 0], ["F", "18e", 0.3591, 0, 0.25]], "relaxed_in": "r²SCAN+U (U = 2.7 eV on Mo)", "starting_structure": "a measured one from the Crystallography Open Database"}, "values": {"gap_slope_with_pressure_meV_per_GPa": -7.2, "gap_slope_with_log_volume_eV": 0.16, "least_direct_gap_slope_with_log_volume_eV": -0.66, "log_moment_slope_with_log_volume": -0.01, "hydrostatic_bulk_modulus_GPa": 22.4}, "ground_state": {"method": "r²SCAN+U", "program": "dft", "energy_above_hull_meV_per_atom": 0, "band_gap_eV": 4.34, "magnetic_order": "antiferromagnetic"}, "notes_on_the_results": {"notes": ["With 2% less and more volume (steps of 0.02 in ln V), and the shape and atoms relaxed, in the same magnetic order, the pressure changes by +0.49 and −0.41 GPa, which is a bulk modulus of 22.4 GPa. Each 1% of volume changes a by 0.57% and c by −0.14%.", "The r²SCAN+U gap changes by −4 meV when squeezed and by +2 meV when stretched, so dE/d ln V is 0.16 eV and dE/dP is −7.2 meV per GPa.", "The least direct gap changes by +12 meV when squeezed and by −14 meV when stretched, so its dE/d ln V is −0.66 eV and its dE/dP is 29.7 meV per GPa.", "The integral of the spin density's size, which is 0.72 μB per atom, changes by +0.01% when squeezed and by −0.01% when stretched, so d ln m/d ln V is −0.01.", "A slope of under 1 eV in the volume is within the method's error, so even its sign is unsure."]}, "run_times": {"this_property": ["r²SCAN+U relaxation in a fixed cell, 5 runs (8 atoms, 7×7×7 k-mesh, spin-polarised): from 7 s (2 steps) to 11 s (3 steps) on 16 vCPUs (AMD EPYC), summing to 44 s.", "r²SCAN+U single point with band energies, 3 runs (8 atoms, 7×7×7 k-mesh, bands at 53 k-points, spin-polarised): 6 to 9 s each on 16 vCPUs (AMD EPYC), summing to 22 s.", "Together these used 18 vCPU-minutes."]}}